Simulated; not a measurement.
{"formula": "K2CeBr4Cl2", "space_group": "C2/m", "property": "electric field gradients and quadrupole couplings", "method": {"name": "r²SCAN+rVV10", "program": "dft", "known_error": "In our tests on 74 crystals, 83 quadrupole couplings of various elements lay typically 10% from the measured ones, and within 25% four times in five, though small ones can be far off."}, "notes": ["The gradients are for atoms at rest. Vzz is the tensor's principal value of largest size. A coupling is the size of eQVzz/h, for the isotope's tabulated quadrupole moment Q (Stone, IAEA, INDC(NDS)-0833, 2021).", "Spin–orbit coupling is left out, which can move the gradients at and beside Ce. In our tests it moved some heavy elements' by next to nothing, and Bi's in Bi₂Se₃ by over half.", "The remaining notes are on the crystal's structure and ground state.", "The gap of a halide in r²SCAN+rVV10 is typically 25 to 35% too narrow, by our tests."], "values": {"sites": {"K": {"Vzz_1e21_V_per_m2": -1.1, "asymmetry": 0.18, "isotope": "39K", "quadrupole_coupling_size_MHz": 1.6, "highest_NQR_line_MHz": 0.803}, "Ce": {"Vzz_1e21_V_per_m2": -5.57, "asymmetry": 0.59}, "Br": {"Vzz_1e21_V_per_m2": 5.09, "asymmetry": 0.65, "isotope": "79Br", "quadrupole_coupling_size_MHz": 38.0, "highest_NQR_line_MHz": 20.3}, "Cl": {"Vzz_1e21_V_per_m2": 2.11, "asymmetry": 0.49, "Vzz_axis": "towards a neighbouring Ce", "isotope": "35Cl", "quadrupole_coupling_size_MHz": 4.16, "highest_NQR_line_MHz": 2.16}}}, "structure": {"cell": {"a": 12.717, "b": 7.543, "c": 7.655, "beta": 126.91}, "sites": [["K", "4i", 0.2459, 0, 0.7529], ["Ce", "2a", 0, 0, 0], ["Br", "8j", 0.0462, 0.2565, 0.2987], ["Cl", "4i", 0.2484, 0, 0.1621]], "relaxed_in": "r²SCAN+rVV10", "starting_structure": "a calculated one, made by putting other elements into a structure from the Materials Project or the Crystallography Open Database and relaxing it with the learned potential PET-OMat"}, "ground_state": {"method": "r²SCAN+rVV10", "program": "dft", "energy_above_hull_meV_per_atom": 25, "magnetic_order": "none"}, "notes_on_the_results": {"notes": ["By Löwdin's projections, Cl's p orbital along the axis of Vzz holds 1.75 electrons, and the two across it 1.85 each on average. These counts move charge from anions to cations, so they compare only between sites with like neighbours, and to about 0.03 electron. In our tests an imbalance of under 0.2 electron followed the gradient poorly."]}, "run_times": {"this_property": ["r²SCAN+rVV10 single point with electric field gradients (9 atoms, 5×5×5 k-mesh): 40 s on 4 vCPUs (AMD EPYC).", "r²SCAN+rVV10 single point (9 atoms, 5×5×5 k-mesh): 74 s on 4 vCPUs (Intel Xeon).", "Together these used 7.6 vCPU-minutes."]}}